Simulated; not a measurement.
{"formula": "YPd2Cu2Ag", "space_group": "Imm2", "property": "electric field gradients and quadrupole couplings", "method": {"name": "r²SCAN", "program": "our DFT code", "known_error": "In our tests on 74 crystals, 83 quadrupole couplings of various elements lay typically 10% from the measured ones, and within 25% four times in five, though small ones can be far off."}, "notes": ["The gradients are for atoms at rest. Vzz is the tensor's principal value of largest size. A coupling is the size of eQVzz/h, for the isotope's tabulated quadrupole moment Q (Stone, IAEA, INDC(NDS)-0833, 2021).", "The gradient at Pd is what is left of large parts that cancel. In our repeats of gradients over 0.3 × 10²¹ V/m² that passed our other checks, our DFT code's and VASP's sizes differed by over a quarter at 3 of 36 sites of Pd and 12 of 55 of Pt."], "caution": "Some of these results are doubtful; see the notes after them.", "values": {"sites": {"Y": {"Vzz_1e21_V_per_m2": -2.49, "asymmetry": 0.92}, "Pd": {"Vzz_1e21_V_per_m2": -11.3, "asymmetry": 0.02, "isotope": "105Pd", "quadrupole_coupling_size_MHz": 181, "highest_NQR_line_MHz": 54.2}, "Cu": {"Vzz_1e21_V_per_m2": -5.71, "asymmetry": 0.35, "Vzz_axis": "at 46° to its shortest bond (to Cu)", "isotope": "63Cu", "quadrupole_coupling_size_MHz": 30.4, "highest_NQR_line_MHz": 15.5}, "Ag": {"Vzz_1e21_V_per_m2": -2.73, "asymmetry": 0.61}}}, "structure": {"cell": {"a": 4.988, "b": 5.427, "c": 7.167}, "sites": [["Y", "2a", 0, 0, 0], ["Pd", "4d", 0, 0.2498, 0.3719], ["Cu", "4c", 0.2508, 0, 0.6183], ["Ag", "2b", 0, 0.5, 0.757]], "relaxed_in": "r²SCAN", "starting_structure": "a calculated one, made by putting other elements into a structure from the Materials Project or the Crystallography Open Database and relaxing it with the learned potential PET-OMat"}, "ground_state": {"method": "r²SCAN", "program": "our DFT code", "energy_above_hull_meV_per_atom": 0, "magnetic_order": "none"}, "notes_on_the_results": {"notes": ["By Löwdin's projections, Cu's d orbitals hold 9.76 electrons, and dxy + dx²−y² − (dxz + dyz)/2 − dz² is +0.03, with z along the axis of Vzz. These counts move charge from anions to cations, so they compare only between sites with like neighbours, and to about 0.03 electron. A positive imbalance makes Vzz more positive, but uneven p orbitals, which aren't counted, often outweigh it.", "At Y, Pd and Ag, a coarser mesh of k-points may change the gradient by up to a quarter, or by 0.04 × 10²¹ V/m² where it is small.", "Where the asymmetry is near 1, Vzz's sign and axis say little."]}, "run_times": {"this_property": ["Our DFT code, r²SCAN single point with electric field gradients (6 atoms, 4,320 k-points): 37 s on 16 vCPUs (AMD EPYC).", "Our DFT code, r²SCAN single point with electric field gradients (6 atoms, 1,944 k-points): 71 s on 4 vCPUs (AMD EPYC).", "Our DFT code, r²SCAN single point (6 atoms, 10×10×10 k-mesh): 52 s on 4 vCPUs (AMD EPYC).", "Together these used 18 vCPU-minutes."]}}